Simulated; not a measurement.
{"step": "SiH2Cl2* → SiHCl2* + H*", "covered_by": "Cl*, 14 in the cell, or 9.2 a nm²", "face": "TaSi₂(10-12)", "about": "Part of a network of reactions for the thermal atomic layer deposition of TaSi2 on itself. The slab was cut from the crystal at rev-vdW-DF2's lattice (a = 4.800, c = 6.586 Å), and is 7.6 Å thick, with its lowest 52% of atoms held and Si outermost. In rev-vdW-DF2 it had the lowest surface energy of 24 endings of 6 low-index faces that aren't polar, each in its smallest cell, at chemical potentials midway between those of the film's equilibria with its two neighbouring solids. In rev-vdW-DF2's tests of this slab with Cl, CO and an adatom, a finer k-mesh than the energies' moved an energy of adsorption by up to 0.009 eV (0.6%), a wider cell (where the site was the same) by 0.01 eV (0.7%), and more held layers by 0.06 eV (3.8%), where the percentages are of those energies' mean size.", "method": "Plane-wave PAW DFT in our DFT code. rev-vdW-DF2 made the structures and vibrations, from starts that learned potentials proposed, and r²SCAN+rVV10, optB88-vdW and RPBE are single points on those structures. optB88-vdW is close kin to rev-vdW-DF2, so their agreement shows little. RPBE has no dispersion, so it binds large fragments too weakly, to the slab and to each other. A star marks what is adsorbed. Energies are electronic, with no zero-point energy unless they say so. PET-MAD ran with D3 dispersion. The slab is Ta27Si60, with its lowest 45 atoms held, in a cell of 1.53 nm² by 25 Å, with a dipole correction. Its k-mesh is 2×2 shifted for structures and 3×3 shifted for energies, which are extrapolated from a Gaussian smearing of 0.2 eV. Each energy had a search for lower electronic states. rev-vdW-DF2's also tested for a magnet, and the other methods have spin only where it found one. In a bond or a structure the slab's atoms are marked (s) and the layer's (l), and z is from the slab's highest atom under the layer alone. Atoms count as bonded within 1.22 times the sum of their covalent radii plus 0.1 Å, and hollows of different stacking aren't told apart. Wavenumbers are with the slab held still, so by the reduced mass the stretch of a bond to one of its atoms is too low, by up to about half where that atom is much the lighter. The layer is held still too, so the stretch of a heavy atom's bond to one of its light atoms can be several times too low. The layer's copies are spectators, and whatever the equation names is added to them. Every structure has that same count, which stay whole on the slab but are arranged anew, and its energy is taken against the layer alone, as its own search arranged it, which needn't be the lowest way. What is added can squeeze the spectators into the rest of a small cell, which can cost more than on a wide face at this coverage. Only a metal atom that is added, bare or in a complex, may bond to spectators, and not if one of its ligands is their like. Any other bond to one counts as another species, and so as another step. Whether such a layer would form, or last at a process's temperature, isn't tested here. Each reactant and product is at its lowest found, in a cell of its own with the whole layer. But SiH2Cl2* was sought by landing the free molecule, so a lower form may lie behind a barrier. A path may pass through such a form, and the values still count from the given one.", "the_layer_alone_in_rev-vdW-DF2": {"copies_by_their_bonds": {"Cl to 1 Si and 1 Ta": 8, "Cl to 1 Si": 6}, "it_rebuilds_the_face": "It moves atoms of the slab by up to about 1.4 Å."}, "search": "The learned potential PET-MAD began 18 scans and 40 guesses with the bonds half made, tried tops in 112 further arrangements of the spectators, and refined the lowest. DFT tried 2 of its lowest paths, and a lower one may exist. Moves between sites, of the spectators too, are taken to be faster than the step.", "known_errors": ["Against 15 barriers of small molecules on Ru, Rh, Ir and NiAl, derived from measurements (three are those of functionals that match molecular beams, one of them RPBE), the mean absolute error was 0.41 eV (46% of the mean size) in rev-vdW-DF2, 0.50 (55%) in r²SCAN+rVV10, 0.35 (39%) in optB88-vdW and 0.16 (18%) in RPBE. On average rev-vdW-DF2 put the 7 from the gas 0.56 eV (77%) too low, the 5 splittings on the surface 0.29 eV (31%) too low and the 3 recombinations 0.28 eV (22%) too high. In rev-vdW-DF2, 29 differences between them of over 0.2 eV (0.87 on average) were 58% off, and 86% had the right sign. So rev-vdW-DF2 missed our pass mark (0.2 eV and 25%, with differences under 50% off and 85% right in sign). RPBE met it. Trends between faces are barely tested. No measured case had a halogen, a precursor or a large ligand, or was on Mo or a silicide.", "That check is of clean faces. Among spectators only two values were checked, water's binding among O on Ru and CO's barrier to burning among O on Rh (with 0.44 of a layer, against the measured 0.5), and the mean absolute error was 0.18 eV (20% of the mean size) in rev-vdW-DF2, 0.33 (37%) in r²SCAN+rVV10, 0.18 (21%) in optB88-vdW and 0.27 (30%) in RPBE. These are too few for a pass.", "A lower arrangement may exist. A fragment that is no step's reactant has seldom had such a start.", "Of 161 random states and tops on covered faces, a search twice as long from another seed found one lower by over 0.1 eV for 29 (18%), by 1.12 eV at most, and only a higher one for 25. It found one for 1 of the 2 that had none.", "In 14 random cases with no spin in the narrower cells, VASP's r²SCAN+rVV10 gave the saddles' heights over their two ends within 0.008 eV of this program's on average (1.0% of their mean size), and 0.04 eV at worst."], "outcome": "The top is a saddle that was converged on DFT's forces, with a negative curvature along its mode. DFT relaxations from its two sides gave the structures before and after it. Those could stop at 0.05 eV/Å, so either may be a shelf and no true minimum.", "top_above_the_reactants_eV": {"covered": {"r²SCAN+rVV10": 2.47, "optB88-vdW": 2.52, "RPBE": 3.31}, "clean": {"rev-vdW-DF2": 0.04, "r²SCAN+rVV10": 0.06, "optB88-vdW": 0.05, "RPBE": 0.06}}, "top_above_the_free_molecule_eV": {"covered": {"r²SCAN+rVV10": 2.15, "optB88-vdW": 2.1, "RPBE": 3.49, "signs": "agree"}, "clean": {"rev-vdW-DF2": -0.84, "r²SCAN+rVV10": -0.85, "optB88-vdW": -0.68, "RPBE": 0.08}}, "top_above_the_products_eV": {"covered": {"r²SCAN+rVV10": 1.5, "optB88-vdW": 1.51, "RPBE": 1.42}, "clean": {"rev-vdW-DF2": 0.39, "r²SCAN+rVV10": 0.52, "optB88-vdW": 0.48, "RPBE": 0.39}}, "reaction_energy_eV": {"covered": {"rev-vdW-DF2": 0.87, "r²SCAN+rVV10": 0.97, "optB88-vdW": 1.01, "RPBE": 1.89, "range": "1.02 eV, 86% of their mean size (0.14 eV without RPBE)", "signs": "agree"}, "clean": {"rev-vdW-DF2": -0.35, "r²SCAN+rVV10": -0.46, "optB88-vdW": -0.43, "RPBE": -0.33}}, "rise_of_the_top_from_the_clean_face_eV": {"r²SCAN+rVV10": 3.0, "optB88-vdW": 2.77, "RPBE": 3.4, "signs": "agree"}, "rates": {"about": "By transition-state theory, at kT/h over the highest in free energy of the top and the two sides, with no tunnelling, diffusion or count of equivalent paths. Where two fragments meet, a constant is per site, and is to be multiplied by both coverages. The adsorbate's atoms vibrate harmonically on a rigid slab, with imaginary modes and those under 50 cm⁻¹ raised to that, which understates the entropy of what is loosely bound. They leave out the layer's own vibrations and the entropy of its arrangements.", "°C": [200, 300, 400], "forward": {"rev-vdW-DF2_zero_point_change_to_the_top_eV": -0.09, "rev-vdW-DF2_prefactor_over_the_top_at_300_°C_per_s": "3.9e+11", "log10_rate_constant_per_s": {"rev-vdW-DF2": [-13.4, -9.0, -5.9], "r²SCAN+rVV10": [-13.8, -9.3, -6.2], "optB88-vdW": [-14.4, -9.8, -6.6], "RPBE": [-22.8, -16.8, -12.5], "range": [9.4, 7.8, 6.6], "range_without_RPBE": [1.0, 0.8, 0.7]}}, "backward": {"rev-vdW-DF2_zero_point_change_to_the_top_eV": -0.1, "rev-vdW-DF2_prefactor_over_the_top_at_300_°C_per_s": "1.2e+13", "log10_rate_constant_per_s": {"rev-vdW-DF2": [-2.7, 0.1, 2.1], "r²SCAN+rVV10": [-2.0, 0.7, 2.6], "optB88-vdW": [-2.1, 0.6, 2.5], "RPBE": [-1.1, 1.5, 3.2], "range": [1.6, 1.4, 1.1], "range_without_RPBE": [0.7, 0.6, 0.5]}}, "from_the_gas": {"about": "Of an ideal gas that is trapped at every collision, and then either leaves or takes this step, on 15 sites a nm². It assumes a free way to where the path begins, which may be a ready hole in the layer, so the real chance may be orders of magnitude lower.", "collisions_per_site_and_s_at_10_Pa": [8000.0, 7300.0, 6700.0], "log10_chance_per_collision_if_the_way_in_is_free": {"rev-vdW-DF2": [-26.4, -22.3, -19.5], "r²SCAN+rVV10": [-26.7, -22.6, -19.7], "optB88-vdW": [-26.1, -22.1, -19.3], "RPBE": [-40.9, -34.3, -29.7], "range": [14.8, 12.2, 10.4], "range_without_RPBE": [0.6, 0.5, 0.4]}}}, "in_rev-vdW-DF2": {"apart": {"SiH2Cl2*": "it lies clear of the slab", "SiHCl2*": "Si to 1 Si", "H*": "H to 1 Si and 1 Ta"}, "along_the_path": {"before": {"eV_against_the_top_on_the_structures_mesh": -1.07, "parting_Si2–H4_Å": 1.49, "bonded": "it lies clear of the slab"}, "top": {"eV_against_the_top_on_the_structures_mesh": 0.0, "parting_Si2–H4_Å": 1.85, "bonded": "Si to 1 Si; H to 1 Si"}, "after": {"eV_against_the_top_on_the_structures_mesh": -0.9, "parting_Si2–H4_Å": 2.9, "bonded": "Si to 1 Si; H to 1 Si and 1 Ta"}}, "at_the_top": {"bonds_to_the_slab_Å": {"Si2–Si(s)": [2.65], "H4–Si(s)": [1.68]}, "own_bonds_Å": {"Cl1–Si2": 2.05, "Si2–H3": 1.48, "Si2–H4": 1.85, "Si2–Cl5": 2.07}, "bader_charge_e": -0.24, "bader_charges_e": {"Cl1": -0.71, "Si2": 2.32, "H3": -0.59, "H4": -0.56, "Cl5": -0.7}, "work_function_eV": {"the_layer_alone": 5.46, "with_it": 5.46}, "wavenumbers_cm-1": "829i 39 67 81 106 127 198 209 485 540 680 702 776 1365 2223", "to_the_nearest_spectators_Å": ["H3–Cl(l) 2.58", "H3–Cl(l) 2.96", "Cl1–Cl(l) 3.13"]}}, "notes": ["SiH2Cl2* is bound differently on the clean face (Si to 1 Si and 2 Ta; H to 1 Ta (×2)), so the two faces' values are of unlike states.", "In RPBE the reactant lies above the free molecule at this structure, so barriers and rates from that state mean little there."], "doubts": ["Some of these results are doubtful; see the notes after them."], "notes_on_the_results": {"doubts": ["SiH2Cl2*, with the layer, moves an atom of the slab by about 2.0 Å, so it doesn't simply lie on the face as that was cut.", "On PET-MAD 21 of 112 starts of SiH2Cl2* broke up, so it may split where it reaches the slab, as most of those starts put it in a ready hole in the layer. Its state is only the lowest that stayed whole.", "In rev-vdW-DF2 2 of 4 starts of SiH2Cl2* on the clean face didn't stay as they were. The lowest of those became SiHCl2* + H*, 0.06 eV above the given state, which may be short-lived.", "SiHCl2*, with the layer, moves an atom of the slab by about 1.55 Å, so it doesn't simply lie on the face as that was cut.", "In rev-vdW-DF2 4 of 5 starts of SiHCl2* didn't stay as they were. The lowest of those moved an atom of the surface by 2.3 Å, 0.55 eV below the given state, which may be short-lived.", "In rev-vdW-DF2 1 of 5 starts of SiHCl2* on the clean face didn't stay as they were. The lowest of those became SiCl* + Cl* + H*, 0.55 eV below the given state, which may be short-lived.", "H*, with the layer, moves an atom of the slab by about 1.41 Å, so it doesn't simply lie on the face as that was cut.", "The top, with the layer, moves an atom of the slab by about 1.45 Å, so it doesn't simply lie on the face as that was cut.", "The layer itself may not last. In rev-vdW-DF2 a structure of it in which one of the slab's atoms left its site lay 0.32 eV lower, and was set aside."]}, "run_times": ["a search for a fragment's layers with the learned potential PET-MAD (108 atoms): 3,490 s on 16 vCPUs (AMD EPYC).", "anneals by molecular dynamics, and relaxations with a learned potential, and not DFT (101 atoms): 125 s on one shared H100.", "relaxations with a learned potential, and not DFT (101 atoms): 1 s on one shared H100.", "rev-vdW-DF2 relaxation of a slab in our DFT code, 5 runs (101 atoms): 120 to 196 s each on 16 vCPUs (AMD EPYC).", "rev-vdW-DF2 single point on a slab in our DFT code, with a search for lower electronic states, 3 runs (101 to 106 atoms): 53 to 414 s each on 16 vCPUs (AMD EPYC).", "a search for a fragment's poses with the learned potential PET-MAD (92 atoms): 640 s on 16 vCPUs (AMD EPYC).", "a search for a step's saddles with the learned potential PET-MAD, 2 runs (92 to 106 atoms): 696 to 1,543 s each on 16 vCPUs (AMD EPYC).", "a search for a fragment's poses among spectators with the learned potential PET-MAD (106 atoms): 1,491 s on 16 vCPUs (Intel Xeon).", "rev-vdW-DF2 search for a saddle and its ends in our DFT code, with the learned potential PET-MAD choosing the steps (106 atoms): 902 s on 16 vCPUs (AMD EPYC).", "r²SCAN+rVV10 single point on a slab in our DFT code, with a search for lower electronic states, 2 runs (101 to 106 atoms): 230 to 291 s each on 16 vCPUs (AMD EPYC).", "optB88-vdW single point on a slab in our DFT code, with a search for lower electronic states, 2 runs (101 to 106 atoms): 83 to 100 s each on 16 vCPUs (AMD EPYC).", "RPBE single point on a slab in our DFT code, with a search for lower electronic states, 2 runs (101 to 106 atoms): 51 to 56 s each on 16 vCPUs (AMD EPYC).", "rev-vdW-DF2 force constants of an adsorbate by finite differences in our DFT code (106 atoms): 652 s on 16 vCPUs (AMD EPYC)."]}